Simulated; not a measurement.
{"formula": "TiNiRhAl", "space_group": "F-43m", "property": "relaxed structure and formation energy", "method": {"name": "r²SCAN", "program": "dft", "known_error": "On alloys and other crystals with few anions or none in our tests, it missed measured formation enthalpies by 0.05 eV per atom and volumes by 1.5% on average. Its competing phases and elements may have used any of our builds. Put on one zero, their energies agreed within 0.13 meV per atom in nine of ten, but about one magnetic run in fifty ended in another state."}, "notes": ["A learned potential took the relaxation's first steps, and DFT finished it. No distortion of lower symmetry was looked for, except any that an order of spins or orbitals brings, so the crystal may be unstable against one.", "The hull is built from a list of measured and predicted phases of these elements, in the same method. Most of those were relaxed by a learned potential and then loosely by DFT, which in a few left the potential's cell as it was.", "In our tests the cohesive energies of 22 transition metals missed by 0.4 eV per atom on average, and a compound carries its elements' errors in proportion.", "The formation energy is relative to ω-Ti (lower in r²SCAN than its usual form), ferromagnetic fcc Ni, fcc Rh and fcc Al.", "Our list of phases has no other structure of this formula, so none was compared.", "Its gap is called direct or indirect in the zone of the magnetic cell, which is twice as large as the crystal's primitive cell and folds its bands.", "r²SCAN can choose the wrong magnetic order, or give one to a crystal that really has none."], "caution": "Some of these results are doubtful; see the notes after them.", "values": {"formation_energy_eV_per_atom": -0.823, "energy_above_hull_meV_per_atom": 33, "cohesive_energy_eV_per_atom": 5.42, "band_gap_eV": 0.1, "gap_is_direct": false, "least_direct_gap_eV": 0.4, "density_g_per_cm3": 7.34, "volume_Å3_per_atom": 13.37, "magnetic_order": "antiferromagnetic", "kind_of_order_is_decided_in_this_method": true, "net_moment_μB_per_formula_unit": 0.0, "dimensions_of_bonding": 3, "is_polar": false, "nearest_neighbours_Å": {"Ni–Al": 2.59, "Ti–Ni": 2.59, "Ti–Rh": 2.59}, "neighbours": {"Ti": "4 Rh at 2.59 Å, 4 Ni at 2.59 Å and 6 Al at 2.99 Å", "Ni": "4 Ti at 2.59 Å, 4 Al at 2.59 Å and 6 Rh at 2.99 Å", "Rh": "4 Ti at 2.59 Å, 4 Al at 2.59 Å and 6 Ni at 2.99 Å", "Al": "4 Ni at 2.59 Å, 4 Rh at 2.59 Å and 6 Ti at 2.99 Å"}, "lowest_mixture_of_other_formulas": [{"formula": "Ni2TiAl", "space_group": "Fm-3m", "share_of_atoms": 0.5, "formation_energy_eV_per_atom": -0.636, "structure_is_from": "the Materials Project"}, {"formula": "Rh2TiAl", "space_group": "I4/mmm", "share_of_atoms": 0.5, "formation_energy_eV_per_atom": -1.077, "structure_is_from": "OQMD"}], "energy_above_that_mixture_meV_per_atom": 33}, "structure": {"cell": {"a": 5.981}, "sites": [["Ti", "4a", 0, 0, 0], ["Ni", "4c", 0.25, 0.25, 0.25], ["Rh", "4d", 0.75, 0.75, 0.75], ["Al", "4b", 0.5, 0.5, 0.5]], "relaxed_in": "r²SCAN", "before_relaxation": {"source": "a calculated one from the Open Quantum Materials Database", "space_group": "F-43m", "cell": {"a": 6.017}, "sites": [["Ti", "4a", 0, 0, 0], ["Ni", "4c", 0.25, 0.25, 0.25], ["Rh", "4d", 0.75, 0.75, 0.75], ["Al", "4b", 0.5, 0.5, 0.5]]}}, "notes_on_the_results": {"notes": ["Calculated moments can open a gap as narrow as this crystal's in one that is really a metal, as r²SCAN's do in TaSe₂, though a real gap may also be wider."]}, "run_times": {"relaxation_and_ground_state": ["The learned potential PET-OMat, first guess at the structure, which DFT may not use (4 atoms): 8 s on 4 vCPUs (AMD EPYC).", "r²SCAN single point, 11 runs: from 5 s (4 atoms, 9×9×9 k-mesh, light settings) to 19 s (8 atoms, 432 k-points, spin-polarised, light settings) on 4 vCPUs (AMD EPYC), summing to 1.7 min.", "r²SCAN single point (8 atoms, 2,048 k-points, spin-polarised): 25 s on 16 vCPUs (AMD EPYC).", "r²SCAN relaxation, 5 runs (4 atoms): from 9 s (9×9×9 k-mesh, spin-polarised, 2 steps) to 14 s (9×9×9 k-mesh, spin-polarised, 4 steps) on 4 vCPUs (AMD EPYC), summing to 60 s.", "r²SCAN single point with band energies, 2 runs (8 atoms, 2,048 k-points, spin-polarised): 16 s (bands at 39 k-points) and 27 s (bands at 213 k-points) on 16 vCPUs (AMD EPYC).", "Together these used 29 vCPU-minutes."]}}